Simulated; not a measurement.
{"material": "amorphous Sn₇₁Zr₂₉ oxide", "family": "amorphous oxide semiconductors", "design": {"base": "Sn", "second": "Zr", "second_percent": 29, "third": null, "third_percent": 0, "fourth": null, "fourth_percent": 0}, "nominal_atomic_percent": {"O": 66.67, "Sn": 23.67, "Zr": 9.67}, "method": "One cell of this glass, which learned potentials quenched from the melt and DFT then relaxed. One cell's values scatter about the glass's. Springs kept the hot anions from pairing. So fast a quench leaves more disorder than a real glass has, and the composition may really crystallise or unmix. VASP then calculated the cells in r²SCAN+rVV10 at one k-point, without spin. A cell counts as relaxed if no force is over 0.15 eV/Å. A learned potential proposes how the ions follow a strain or a field, and directions in which it slides are pinned. That can leave one cell's modulus a fifth too high. The moduli are Voigt's averages, an upper bound. Neighbours are counted within 1.32 times the cation's usual distance to its three nearest anions, and their means are over the cations. The mean bond length averages each kind of bond's median. The formation energy is from the elements' crystals and molecules, whose runs had their own cutoff and k-meshes, with no correction. The electrons' responses are plain r²SCAN's. ε∞ is from our DFT code, by perturbation theory on a 3×3×3 mesh, with the cells as VASP had relaxed them. The ions' part of κ is VASP's, with Born charges from a finite field at one k-point. The spectrum is VASP's, of independent electrons on a 3×3×3 mesh, with the empty bands raised by HSE06's shift. Tauc's line is fitted where α is 30,000 to 200,000 per cm, and no gap is given where it ends well below the cells' lowest transitions. The index is at 633 nm, from our DFT code's ε∞, with that spectrum's dispersion.", "check_against_measurements": {"summary": "Against measurements on dense films and bulk glasses of oxides and oxynitrides, this method's mean error, and its root-mean-square error in a change, were: density 1% low and 5% (45 cases); Young's modulus 18% low and 21% (29 cases); index 1% high and 3% (34 cases); dielectric constant κ 3% low and 37% (76 cases); Tauc gap 13% low and 23% (31 cases, and 1 with no value). Over amorphous materials of all sorts, they were 1% high and 2% for 50 bond lengths, and 1% high and 13% for 53 coordination numbers. No formation energy or thermal conductivity was compared. Those cases had ε∞ from VASP's finite field at one k-point, so the index and κ with our DFT code's ε∞ haven't been compared with measurements.", "properties": {"density": {"bar": "met", "least_change_taken_as_resolved": "12%"}, "Young's modulus": {"bar": "missed, with an error in a change of 21% (23% among films), against a bar of 11% and 64% for predicting no change", "least_change_taken_as_resolved": "26%"}, "refractive index": {"bar": "missed, with an error in a change of 4.1% among films, against a bar of 3.5% and 19% for predicting no change", "least_change_taken_as_resolved": "7%"}, "dielectric constant κ": {"bar": "missed, with an error in a change of 37% (45% among films), against a bar of 15% and 90% for predicting no change", "least_change_taken_as_resolved": "57%"}, "mean bond length": {"bar": "missed, with an error in a change of 2.7% among films, against a bar of 2% and 22% for predicting no change", "least_change_taken_as_resolved": "4%"}, "mean coordination number": {"bar": "missed, with an error in a change of 13% (15% among films), against a bar of 10% and 69% for predicting no change", "least_change_taken_as_resolved": "17%"}}}, "atoms_in_the_cell": {"O": 68, "Sn": 24, "Zr": 10}, "density_g_per_cm3": 6.333, "youngs_modulus_gpa": 161.429, "mean_coordination": 6.206, "mean_bond_length_angstrom": 2.096, "formation_energy_ev_per_atom": -2.303, "static_dielectric_constant": 15.776, "refractive_index": 2.141, "bulk_modulus_gpa": 134.628, "shear_modulus_gpa": 62.081, "electronic_dielectric_constant": 4.415, "hse06_gap_between_levels_at_gamma_ev": 3.385, "failures": [], "structure_from_the_learned_potential": {"cubic_cell_side_angstrom": 10.834, "positions_angstrom": {"O": [[8.141, 4.671, 3.777], [2.828, 6.401, 9.547], [9.473, 4.774, 7.943], [10.483, 10.09, 1.563], [7.346, 10.097, 9.969], [9.614, 1.361, 3.761], [8.984, 3.065, 1.859], [1.029, 1.124, 3.32], [3.225, 1.631, 8.454], [5.607, 6.872, 5.576], [6.679, 2.122, 7.993], [8.069, 5.406, 0.941], [8.617, 7.66, 10.768], [3.682, 1.348, 0.642], [7.471, 1.073, 2.604], [7.798, 0.644, 5.197], [4.749, 5.572, 7.914], [1.022, 4.318, 6.25], [7.897, 9.314, 1.693], [5.106, 9.952, 1.156], [9.592, 7.057, 2.431], [3.399, 6.344, 1.421], [3.88, 9.143, 6.072], [5.298, 10.583, 8.404], [3.361, 3.94, 3.599], [10.096, 6.608, 5.569], [2.559, 1.166, 5.842], [1.072, 4.968, 2.182], [1.334, 9.431, 4.433], [1.085, 1.674, 0.812], [10.653, 9.545, 9.553], [3.482, 8.84, 10.367], [3.994, 1.316, 3.291], [5.423, 4.6, 0.132], [5.682, 7.539, 0.526], [2.983, 6.015, 5.438], [5.987, 3.293, 4.89], [8.623, 3.108, 6.017], [5.777, 5.856, 2.767], [3.958, 8.137, 3.593], [7.165, 8.042, 3.726], [1.968, 10.04, 8.235], [0.651, 1.83, 8.896], [9.734, 9.512, 4.006], [1.374, 7.015, 3.714], [7.336, 5.323, 6.402], [5.53, 7.877, 8.775], [9.248, 0.836, 0.042], [1.116, 7.676, 0.593], [8.184, 3.332, 9.802], [3.414, 3.585, 6.445], [8.609, 7.539, 7.948], [0.099, 6.954, 8.955], [2.873, 4.01, 0.478], [6.748, 9.135, 6.376], [2.266, 9.559, 1.967], [7.105, 5.652, 9.006], [10.476, 9.651, 6.634], [0.085, 1.381, 6.445], [5.866, 10.335, 3.666], [5.08, 0.85, 6.074], [5.865, 3.155, 2.248], [1.728, 7.5, 7.133], [2.052, 3.974, 8.719], [10.564, 5.138, 0.115], [8.658, 0.463, 8.046], [6.392, 1.76, 0.191], [10.623, 4.284, 4.066]], "Sn": [[3.819, 8.328, 1.569], [10.426, 7.727, 7.12], [7.629, 3.885, 7.818], [1.69, 5.698, 0.385], [9.852, 4.687, 5.916], [7.726, 1.296, 9.638], [10.715, 0.158, 8.134], [1.709, 5.019, 4.155], [2.45, 0.7, 2.075], [1.711, 2.558, 7.172], [3.603, 0.007, 7.271], [9.127, 9.589, 0.077], [4.155, 2.369, 5.04], [5.075, 6.175, 9.807], [0.105, 0.134, 4.884], [5.458, 9.425, 10.046], [5.472, 8.728, 4.771], [6.851, 0.295, 6.896], [7.166, 3.61, 0.723], [10.202, 1.336, 1.797], [4.355, 4.567, 1.908], [7.884, 10.101, 3.589], [2.481, 7.972, 5.178], [6.376, 5.287, 4.59]], "Zr": [[5.549, 0.934, 1.976], [9.188, 6.028, 9.681], [7.469, 7.284, 1.814], [6.752, 7.145, 7.336], [2.371, 2.374, 10.134], [1.682, 8.348, 9.452], [2.825, 5.422, 7.471], [0.328, 8.476, 2.683], [9.85, 5.022, 2.228], [7.982, 2.545, 4.069]]}}, "structure_relaxed_by_dft": {"cubic_cell_side_angstrom": 10.834, "positions_angstrom": {"O": [[8.134, 4.671, 3.777], [2.85, 6.401, 9.552], [9.474, 4.771, 7.949], [10.482, 10.103, 1.558], [7.339, 10.099, 9.963], [9.628, 1.364, 3.755], [8.986, 3.069, 1.851], [1.055, 1.154, 3.331], [3.238, 1.62, 8.462], [5.612, 6.874, 5.563], [6.676, 2.125, 7.993], [8.068, 5.403, 0.933], [8.606, 7.66, 10.769], [3.686, 1.345, 0.643], [7.47, 1.083, 2.614], [7.803, 0.649, 5.203], [4.749, 5.571, 7.889], [1.025, 4.32, 6.266], [7.892, 9.315, 1.69], [5.1, 9.951, 1.153], [9.592, 7.044, 2.428], [3.379, 6.346, 1.448], [3.884, 9.14, 6.076], [5.298, 10.576, 8.402], [3.366, 3.942, 3.604], [10.084, 6.605, 5.578], [2.554, 1.157, 5.846], [1.068, 4.953, 2.184], [1.349, 9.435, 4.438], [1.081, 1.66, 0.801], [10.647, 9.552, 9.552], [3.473, 8.849, 10.363], [3.986, 1.32, 3.288], [5.427, 4.608, 0.125], [5.679, 7.531, 0.525], [2.983, 6.004, 5.433], [5.984, 3.285, 4.886], [8.626, 3.104, 6.036], [5.786, 5.853, 2.756], [3.964, 8.128, 3.591], [7.171, 8.052, 3.725], [1.955, 10.034, 8.224], [0.651, 1.827, 8.898], [9.751, 9.519, 3.997], [1.373, 7.015, 3.719], [7.325, 5.322, 6.403], [5.544, 7.876, 8.776], [9.243, 0.842, 0.035], [1.112, 7.681, 0.605], [8.183, 3.331, 9.799], [3.414, 3.575, 6.45], [8.618, 7.533, 7.952], [0.104, 6.948, 8.968], [2.878, 4.004, 0.485], [6.75, 9.134, 6.381], [2.269, 9.548, 1.971], [7.093, 5.652, 9.0], [10.458, 9.655, 6.63], [0.083, 1.392, 6.439], [5.859, 10.341, 3.664], [5.079, 0.854, 6.073], [5.846, 3.155, 2.238], [1.727, 7.494, 7.125], [2.062, 3.977, 8.73], [10.559, 5.149, 0.127], [8.658, 0.467, 8.049], [6.394, 1.76, 0.194], [10.623, 4.282, 4.075]], "Sn": [[3.82, 8.323, 1.567], [10.436, 7.728, 7.125], [7.626, 3.89, 7.823], [1.688, 5.694, 0.382], [9.862, 4.682, 5.93], [7.717, 1.298, 9.64], [10.709, 0.163, 8.126], [1.713, 5.018, 4.146], [2.446, 0.688, 2.069], [1.711, 2.557, 7.179], [3.601, 0.002, 7.271], [9.119, 9.594, 0.074], [4.15, 2.367, 5.038], [5.077, 6.165, 9.785], [0.131, 0.143, 4.878], [5.453, 9.423, 10.046], [5.475, 8.736, 4.766], [6.848, 0.295, 6.899], [7.159, 3.612, 0.723], [10.195, 1.342, 1.785], [4.352, 4.572, 1.902], [7.89, 10.104, 3.589], [2.492, 7.971, 5.172], [6.368, 5.279, 4.582]], "Zr": [[5.543, 0.934, 1.981], [9.182, 6.025, 9.686], [7.457, 7.284, 1.809], [6.758, 7.157, 7.324], [2.379, 2.368, 10.134], [1.675, 8.352, 9.458], [2.816, 5.418, 7.468], [0.321, 8.467, 2.674], [9.843, 5.014, 2.23], [7.997, 2.54, 4.089]]}}, "run_times": ["r²SCAN response to a field in our DFT code, 4 runs (99 to 102 atoms): 29 to 43 s each on one H100."]}